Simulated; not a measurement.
{"formula": "Ca6ZnSi2", "space_group": "Immm", "property": "orbital make-up of the electronic states", "method": {"name": "r²SCAN, with Löwdin's projections of the states", "program": "our DFT code", "known_error": "In our tests on 61 crystals, our DFT code and VASP agreed within 0.05 eV on a centre and 1 point on a share nine times in ten, but another choice of orbitals often changes a share by 10 to 60% of itself, and typically moves a centre by 0.1 eV, or by 0.3 for an early metal's d and 0.7 for a metal's p."}, "notes": ["Our DFT code projects the states on free atoms' orbitals, made orthogonal by Löwdin's method, and our own script averages over energy, so counts and shares are approximate.", "The remaining notes are on the crystal's structure and ground state.", "r²SCAN can give a metal moments that are too large, or that the real one lacks, and can choose the wrong order."], "values": {"filled_shells": null, "shares_at_the_fermi_level_percent": null}, "structure": {"cell": {"a": 9.779, "b": 10.042, "c": 10.748}, "sites": [["Ca", "8l", 0, 0.3094, 0.3256], ["Ca", "8m", 0.1976, 0, 0.2437], ["Ca", "8n", 0.1799, 0.2761, 0], ["Zn", "2a", 0, 0, 0], ["Zn", "2c", 0.5, 0.5, 0], ["Si", "4e", 0.3584, 0, 0], ["Si", "4j", 0.5, 0, 0.388]], "relaxed_in": "r²SCAN", "starting_structure": "a calculated one from the Alexandria database"}, "ground_state": {"method": "r²SCAN", "program": "our DFT code", "energy_above_hull_meV_per_atom": 85, "magnetic_order": "ferromagnetic"}, "notes_on_the_results": {"notes": ["A run for this analysis departs from the ground state's: a moment differs by 1.07 μB. So one of the two isn't converged, or they are in different states. For that reason its figures, which follow, don't count as the crystal's values. Filled states per atom, of the shells that this analysis covers, with their centre, and in brackets their mean energies around the 10% and the 90% mark: Zn 3d, 10.0 electrons at −7.07 eV (−7.22 to −6.91); Si 3p, 4.1 electrons at −1.84 eV (−3.81 to −0.49). Energies are from the Fermi level, and states are counted down to −17 eV. A shell may have gaps between its marks, and a little weight in a distant band can pull either one far out.", "A run for this analysis departs from the ground state's: a moment differs by 1.07 μB. So one of the two isn't converged, or they are in different states. For that reason its figures, which follow, don't count as the crystal's values. States at the Fermi level, per eV and per atom of each element: Ca 3d 0.429, Zn 3d 0.002 and Si 3p 0.243. So the states there are 58% Ca 3d, 11% Si 3p and 30% in other orbitals. The d shell of Ca is wide enough to take in part of its neighbours' states, so its share can be too high. All the states, of both spins, per eV and atom: 0.489 at the Fermi level. Below it they average 0.646 over 0.3 eV and 0.644 over 1.5 eV, and above it 1.007 and 0.630. Averaged over about 0.1 eV, the curve that gives those means has 0.822 at its own Fermi level, so the figures at the Fermi level depend much on how the states are smeared and sampled. Within 1.5 eV of the Fermi level, and averaged over about 0.1 eV, that density is highest (1.03) at +0.15 eV, and stays above half of that from −0.83 to +0.38 eV. It is lowest (0.16) at +0.55 eV."]}, "run_times": {"this_property": ["Our DFT code, r²SCAN single point with density of states, 8 runs (18 atoms, 10×10×10 k-mesh for the density of states, spin-polarised): from 3.7 min (5×5×5 k-mesh) to 11 min (8×8×8 k-mesh) on 16 vCPUs, summing to 49 min.", "Of these, the runs added for the analysis of the shells (methods run: r²SCAN) used 6.4 vCPU-hours.", "Of these, the runs added for the analysis of the Fermi level (methods run: r²SCAN) used 6.7 vCPU-hours.", "A calculation may also rest on runs that weren't added for it."]}}